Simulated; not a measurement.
{"material": "amorphous SiO₂/largely crystalline HfO₂ with an oxide layer of 75% Ge and 25% Y", "family": "dipole layers between amorphous silica and largely crystalline hafnia", "design": {"dopant": "Ge", "codopant": "Y", "share": 25}, "added_cations_1e14_per_cm2": {"Ge": 5.44, "Y": 1.81}, "method": "Learned potentials made this structure. NEP89 quenched the two films, and PET-MAD relaxed them, and then, with every mass set to 25 u, melted the middle of the stack at 5000 K, held it at 3200 K for 4.5 ps, cooled it to 1400 K in 9 ps and then to 100 K, and relaxed it. r²SCAN at 500 eV (PAW, Γ point, dipole correction) then relaxed it for up to 12 steps, towards 0.12 eV/Å. Atoms tagged 0 stayed where the potentials put them, and those tagged 2 moved as one body. The undoped stacks' and crystalline oxides' values were calculated beforehand in the DFT code, with the same PAW files. A threshold shift is the vacuum step of a blank, which is the same stack with a layer of HfO₂, less this stack's.", "check_against_measurements": "This method missed its check: for six elements, differences between mean shifts were 0.32 V off, where 0.25 was allowed and predicting no change gives 0.44. That supports a large change's direction, and not its size. The other quantities are unchecked. No measured shift was compared for Ge. Measured with Y alone, in other stacks: −0.14 V for 0.1 nm of its oxide, and −0.22 V for 0.7 nm (Zheng et al., IEEE Transactions on Electron Devices, 2022).", "limits": "There is no silicon channel, gate metal or fixed charge, and the layer was put at the interface by hand. The potentials have no explicit long-range electrostatics. PET-MAD's energies favour large dipoles more than r²SCAN's do, so it probably exaggerates differences between layers. The slab's free faces can set its gap. The melt's height is fixed by an assumed volume for each oxide, which the added thickness mostly repeats.", "note": "This is one small glass. Its step scatters from glass to glass by 0.6 to 1.2 V, depending on the layer, so only the mean of many is a prediction. A state's shares are as the DFT code divides it among the atoms, and another division would give other shares.", "zero_of_the_shifts": "The blank only adds HfO₂ to HfO₂, which should shift nothing, yet its vacuum step lies 0.26 ± 0.05 V from that of the stack with no layer, for an unknown cause. So the zero of these shifts is unsure by about that much, and those from the blank were mostly more negative than the measured ones. This layer's mean shift is negative from the blank and positive from the stack with no layer, so the calculation doesn't show which way it moves a threshold.", "threshold_shift_of_all_cells_V": {"mean": -0.084, "standard_error": 0.071, "cells": 126, "mean_from_the_stack_with_no_layer": 0.177}, "r2SCAN": {"vacuum_step_hafnia_less_silica_eV": -1.696, "slab_gap_eV": 4.406, "highest_filled_state_shares": {"Si": 0.0, "O": 0.96, "Hf": 0.04, "Ge": 0.0, "Y": 0.0}, "lowest_empty_state_shares": {"Si": 0.03, "O": 0.6, "Hf": 0.08, "Ge": 0.28, "Y": 0.02}, "threshold_shift_V": -0.326, "largest_force_left_eV_per_angstrom": 0.075, "dopants": {"Ge": {"effective_coordination_number": 3.99, "oxygen_bond_angstrom": 1.753, "share_of_its_oxygens_on_Si": 0.55, "share_of_its_oxygens_on_Hf": 0.25}, "Y": {"effective_coordination_number": 5.28, "oxygen_bond_angstrom": 2.263, "share_of_its_oxygens_on_Si": 0.27, "share_of_its_oxygens_on_Hf": 0.91}}, "Si_O_Si_bridges": 41, "oxygens_on_one_Si": 14, "O_O_bonds": 0}, "structure_from_the_learned_potentials": {"cell_angstrom": [10.5, 10.5, 29.0], "elements": "Si O Si O Si O Si Si O O O Si O Si O O O Si O O O O Si O Si O O O O Si O O O O O O Si Si Si Si Si O O O O O Si O O O O O O O O O Si O O O Si Si O O O Si O Si O O Si Si O O Hf Hf O O Hf O Hf O O O O Hf Hf O Hf O Hf O O Hf O O O O O Hf O Hf O O O O Hf O O O O Hf O O Hf O O Hf Hf O O Hf O Hf Hf O Hf O O O Hf O O O Hf O O O O O O Hf Hf O O O Ge O O Ge O O Y Ge O O O O O Ge Ge Ge O O O O Y", "tags": "01010000111111011111110110011001001011101000011110000010000101001101001012122112212112211222111221112121111122121111221112221212122122122212122211111111111111111111111", "positions_angstrom": [[3.743, 9.258, 7.154], [5.822, 4.549, 9.741], [0.996, 9.025, 6.313], [6.209, 2.201, 10.757], [5.669, 6.847, 7.32], [3.729, 0.395, 7.368], [1.188, 6.043, 5.993], [9.689, 3.949, 5.762], [0.226, 8.95, 12.125], [4.163, 4.566, 16.149], [7.019, 4.302, 12.007], [8.716, 1.505, 9.187], [1.462, 7.328, 9.975], [3.549, 4.634, 11.971], [6.398, 7.084, 8.745], [8.487, 7.936, 12.94], [5.042, 8.813, 13.501], [6.157, 5.355, 11.128], [3.568, 4.274, 13.576], [9.02, 0.6, 10.518], [8.641, 2.465, 12.316], [2.511, 6.31, 14.834], [3.985, 4.706, 6.115], [4.489, 0.841, 13.774], [3.862, 5.385, 14.775], [5.349, 4.508, 5.189], [6.988, 3.467, 7.022], [8.506, 3.014, 9.839], [6.736, 6.669, 18.049], [10.188, 5.199, 8.428], [9.614, 4.097, 7.389], [3.103, 10.043, 11.98], [8.946, 6.193, 8.712], [3.477, 3.138, 6.353], [7.236, 4.63, 16.445], [4.702, 2.614, 8.435], [7.583, 3.01, 11.222], [9.53, 7.932, 11.706], [5.097, 3.094, 9.928], [4.295, 1.884, 7.05], [9.392, 1.059, 12.057], [2.595, 9.152, 6.005], [4.532, 5.652, 7.365], [8.241, 4.316, 5.056], [0.747, 9.041, 7.923], [3.836, 3.372, 10.963], [0.975, 5.99, 10.776], [8.782, 8.235, 10.256], [10.218, 6.456, 11.667], [8.18, 1.117, 6.018], [0.695, 7.567, 5.646], [9.844, 1.242, 8.028], [0.072, 10.287, 5.824], [0.232, 5.026, 5.176], [1.486, 10.065, 9.977], [2.716, 5.594, 5.59], [6.854, 4.629, 5.871], [5.634, 1.477, 6.238], [7.288, 1.22, 8.429], [0.417, 4.804, 9.805], [9.772, 1.103, 6.376], [5.425, 1.128, 15.048], [5.046, 8.304, 6.818], [3.22, 8.6, 8.547], [7.219, 6.516, 10.941], [7.85, 7.054, 9.558], [6.85, 6.189, 6.381], [1.724, 8.702, 9.155], [0.929, 5.877, 7.604], [10.278, 2.436, 5.578], [3.805, 9.88, 13.434], [7.044, 1.832, 6.933], [6.718, 2.519, 17.782], [3.017, 2.98, 21.931], [5.312, 1.136, 18.526], [1.768, 6.472, 23.517], [5.871, 4.726, 23.941], [4.44, 1.128, 16.367], [2.703, 9.923, 19.898], [0.621, 4.723, 23.944], [1.768, 2.974, 23.517], [4.14, 1.233, 20.255], [8.266, 2.974, 21.931], [6.811, 1.282, 19.998], [9.348, 4.686, 20.243], [9.68, 8.222, 22.413], [7.018, 2.974, 23.518], [0.965, 4.892, 16.62], [2.844, 3.039, 19.862], [0.624, 8.223, 23.938], [4.43, 8.226, 22.413], [5.545, 9.976, 22.128], [4.101, 4.684, 20.357], [5.716, 4.916, 17.813], [9.319, 9.43, 15.439], [0.623, 1.225, 23.94], [8.265, 6.477, 21.931], [9.384, 1.238, 20.239], [1.62, 4.991, 19.714], [5.446, 8.241, 18.457], [3.064, 4.728, 23.889], [8.025, 6.467, 19.716], [0.294, 6.471, 22.128], [1.661, 7.99, 19.838], [4.207, 8.234, 20.245], [7.258, 7.666, 15.337], [7.977, 10.018, 19.785], [9.397, 8.22, 20.262], [0.296, 2.975, 22.127], [3.014, 9.974, 21.93], [10.059, 6.696, 14.911], [9.681, 4.722, 22.414], [1.4, 1.15, 16.593], [6.915, 8.208, 19.981], [0.315, 1.204, 18.387], [1.259, 7.794, 16.881], [8.315, 1.228, 23.889], [1.767, 9.973, 23.514], [0.082, 8.313, 18.579], [1.639, 1.224, 19.977], [8.697, 0.16, 13.201], [9.681, 1.225, 22.413], [5.872, 1.224, 23.943], [7.016, 6.475, 23.516], [8.042, 2.9, 19.767], [3.065, 8.224, 23.888], [3.04, 6.42, 19.868], [3.065, 1.226, 23.882], [3.979, 9.955, 18.36], [8.312, 4.726, 23.886], [4.43, 4.726, 22.414], [6.878, 4.625, 19.513], [8.316, 8.225, 23.889], [8.265, 9.976, 21.932], [0.073, 4.61, 18.487], [5.544, 2.975, 22.129], [3.015, 6.475, 21.931], [5.873, 8.227, 23.94], [4.123, 2.974, 18.291], [0.292, 9.974, 22.127], [1.363, 9.896, 18.355], [4.433, 1.224, 22.412], [7.019, 9.975, 23.518], [5.544, 6.477, 22.126], [2.614, 9.529, 14.425], [6.646, 0.036, 15.187], [7.371, 2.937, 16.154], [9.415, 2.932, 18.241], [9.611, 6.466, 18.318], [1.053, 6.436, 15.787], [9.39, 9.998, 18.31], [4.254, 6.411, 18.276], [2.709, 2.89, 16.525], [8.829, 7.905, 14.645], [4.73, 5.742, 11.759], [0.524, 1.126, 12.196], [4.79, 8.445, 16.388], [6.535, 9.999, 18.241], [1.453, 3.017, 18.318], [1.392, 10.179, 11.688], [5.582, 7.911, 14.916], [8.369, 0.31, 14.91], [5.144, 6.28, 14.464], [8.721, 1.856, 15.708], [6.157, 2.568, 14.924], [2.143, 5.338, 11.652], [2.655, 9.716, 16.49]]}, "structure_after_r2SCAN": {"cell_angstrom": [10.5, 10.5, 29.0], "elements": "Si O Si O Si O Si Si O O O Si O Si O O O Si O O O O Si O Si O O O O Si O O O O O O Si Si Si Si Si O O O O O Si O O O O O O O O O Si O O O Si Si O O O Si O Si O O Si Si O O Hf Hf O O Hf O Hf O O O O Hf Hf O Hf O Hf O O Hf O O O O O Hf O Hf O O O O Hf O O O O Hf O O Hf O O Hf Hf O O Hf O Hf Hf O Hf O O O Hf O O O Hf O O O O O O Hf Hf O O O Ge O O Ge O O Y Ge O O O O O Ge Ge Ge O O O O Y", "tags": "01010000111111011111110110011001001011101000011110000010000101001101001012122112212112211222111221112121111122121111221112221212122122122212122211111111111111111111111", "positions_angstrom": [[3.743, 9.258, 7.154], [5.784, 4.494, 9.806], [0.996, 9.025, 6.313], [6.18, 2.139, 10.773], [5.669, 6.847, 7.32], [3.729, 0.395, 7.368], [1.188, 6.043, 5.993], [9.689, 3.949, 5.762], [0.067, 8.754, 12.238], [3.835, 3.942, 16.257], [7.085, 4.208, 12.037], [8.716, 1.44, 9.207], [1.441, 7.282, 9.988], [3.504, 4.483, 12.024], [6.398, 7.084, 8.745], [8.374, 7.59, 13.024], [4.788, 8.302, 13.72], [6.146, 5.236, 11.213], [3.404, 3.965, 13.57], [8.958, 0.471, 10.515], [8.543, 2.24, 12.385], [2.214, 5.75, 15.042], [3.985, 4.706, 6.115], [4.227, 0.344, 13.976], [3.594, 4.868, 14.936], [5.349, 4.508, 5.189], [6.988, 3.467, 7.022], [8.532, 2.923, 9.912], [6.417, 6.066, 18.252], [10.188, 5.199, 8.428], [9.614, 4.097, 7.389], [2.908, 9.566, 12.168], [8.946, 6.193, 8.712], [3.477, 3.138, 6.353], [6.955, 4.072, 16.678], [4.702, 2.614, 8.435], [7.577, 2.887, 11.266], [9.418, 7.713, 11.794], [5.07, 3.034, 9.948], [4.295, 1.884, 7.05], [9.247, 0.816, 12.109], [2.595, 9.152, 6.005], [4.532, 5.652, 7.365], [8.241, 4.316, 5.056], [0.747, 9.041, 7.923], [3.785, 3.275, 10.951], [0.981, 5.921, 10.778], [8.716, 8.134, 10.356], [10.189, 6.289, 11.668], [8.18, 1.117, 6.018], [0.695, 7.567, 5.646], [9.844, 1.242, 8.028], [0.072, 10.287, 5.824], [0.232, 5.026, 5.176], [1.444, 9.97, 10.073], [2.716, 5.594, 5.59], [6.854, 4.629, 5.871], [5.634, 1.477, 6.238], [7.288, 1.22, 8.429], [0.438, 4.754, 9.776], [9.772, 1.103, 6.376], [5.177, 0.606, 15.241], [5.046, 8.304, 6.818], [3.22, 8.6, 8.547], [7.148, 6.428, 10.949], [7.811, 6.984, 9.588], [6.85, 6.189, 6.381], [1.714, 8.663, 9.167], [0.929, 5.877, 7.604], [10.278, 2.436, 5.578], [3.561, 9.378, 13.638], [7.044, 1.832, 6.933], [6.444, 1.899, 17.956], [2.669, 2.355, 22.141], [5.016, 0.534, 18.713], [1.42, 5.847, 23.728], [5.524, 4.101, 24.152], [4.213, 0.534, 16.572], [2.395, 9.316, 20.106], [0.274, 4.098, 24.154], [1.421, 2.349, 23.728], [3.823, 0.628, 20.449], [7.919, 2.348, 22.142], [6.496, 0.681, 20.198], [9.022, 4.062, 20.444], [9.332, 7.597, 22.624], [6.671, 2.35, 23.728], [0.624, 4.33, 16.814], [2.54, 2.433, 20.062], [0.276, 7.598, 24.148], [4.083, 7.601, 22.623], [5.198, 9.351, 22.338], [3.774, 4.072, 20.568], [5.396, 4.316, 17.99], [9.107, 9.025, 15.442], [0.276, 0.6, 24.151], [7.918, 5.852, 22.141], [9.067, 0.621, 20.444], [1.302, 4.398, 19.897], [5.139, 7.638, 18.668], [2.717, 4.103, 24.1], [7.7, 5.85, 19.913], [-0.054, 5.846, 22.338], [1.35, 7.371, 20.045], [3.887, 7.619, 20.451], [7.06, 7.18, 15.432], [7.666, 9.405, 19.988], [9.071, 7.607, 20.474], [-0.052, 2.35, 22.338], [2.667, 9.349, 22.14], [9.795, 6.207, 15.046], [9.333, 4.097, 22.625], [1.137, 0.535, 16.831], [6.596, 7.589, 20.19], [0.015, 0.59, 18.614], [0.938, 7.207, 17.088], [7.968, 0.603, 24.099], [1.419, 9.348, 23.725], [-0.232, 7.698, 18.804], [1.328, 0.624, 20.191], [8.454, -0.106, 13.191], [9.333, 0.6, 22.624], [5.525, 0.599, 24.153], [6.669, 5.85, 23.727], [7.728, 2.287, 19.968], [2.718, 7.6, 24.098], [2.727, 5.808, 20.076], [2.717, 0.601, 24.093], [3.667, 9.358, 18.567], [7.965, 4.101, 24.096], [4.083, 4.101, 22.624], [6.552, 4.006, 19.693], [7.968, 7.6, 24.1], [7.917, 9.351, 22.142], [-0.247, 4.004, 18.684], [5.197, 2.35, 22.339], [2.668, 5.85, 22.141], [5.526, 7.602, 24.151], [3.829, 2.396, 18.486], [-0.056, 9.348, 22.338], [1.043, 9.286, 18.588], [4.085, 0.6, 22.622], [6.671, 9.35, 23.729], [5.197, 5.852, 22.337], [2.373, 9.034, 14.633], [6.435, -0.459, 15.286], [7.113, 2.389, 16.354], [9.107, 2.318, 18.442], [9.293, 5.857, 18.536], [0.743, 5.868, 15.971], [9.076, 9.376, 18.514], [3.924, 5.801, 18.458], [2.392, 2.294, 16.728], [8.62, 7.463, 14.736], [4.746, 5.545, 11.942], [0.374, 0.857, 12.334], [4.558, 7.915, 16.604], [6.23, 9.39, 18.467], [1.14, 2.415, 18.525], [1.256, 9.932, 11.785], [5.358, 7.414, 15.127], [8.132, -0.112, 14.913], [4.896, 5.774, 14.783], [8.482, 1.383, 15.813], [5.877, 2.059, 15.136], [2.163, 5.294, 11.654], [2.351, 9.112, 16.698]]}, "run_times": ["melt and quench of 2 cells with the learned potential PET-MAD, 64 runs (167 atoms): 2,322 to 6,673 s each on 4 vCPUs (AMD EPYC, Intel Xeon).", "r²SCAN relaxation, 127 runs (167 atoms): 107 to 737 s each on 16 vCPUs (AMD EPYC, Intel Xeon).", "HSE06 single point, 4 runs (167 atoms): 471 to 529 s each on 16 vCPUs (AMD EPYC)."]}